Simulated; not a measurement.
{"formula": "HfRhAu", "space_group": "P4/nmm", "property": "electric field gradients and quadrupole couplings", "method": {"name": "r²SCAN", "program": "dft", "known_error": "These runs use's own PAW data, which differ from the ground state's."}, "notes": ["The gradients are for atoms at rest. Vzz is the tensor's principal value of largest size. A coupling is the size of eQVzz/h, for the isotope's tabulated quadrupole moment Q (Stone, IAEA, INDC(NDS)-0833, 2021).", "Spin–orbit coupling is left out, which can move the gradients at and beside Hf and Au. In our tests it moved some heavy elements' by next to nothing, and Bi's in Bi₂Se₃ by over half."], "caution": "Some of these results are doubtful; see the notes after them.", "structure": {"origin_choice": 2, "cell": {"a": 3.443, "c": 8.775}, "sites": [["Hf", "2c", 0.25, 0.25, 0.2271], ["Rh", "2c", 0.25, 0.25, 0.9057], ["Au", "2c", 0.25, 0.25, 0.5866]], "relaxed_in": "r²SCAN", "starting_structure": "a calculated one from the Open Quantum Materials Database"}, "values": {"sites": {"Hf": {"Vzz_1e21_V_per_m2": 8.38, "asymmetry": 0.0, "isotope": "177Hf", "quadrupole_coupling_size_MHz": 682, "highest_NQR_line_MHz": 146}, "Rh": {"Vzz_1e21_V_per_m2": -11.9, "asymmetry": 0.0}, "Au": {"Vzz_1e21_V_per_m2": -19.4, "asymmetry": 0.0, "Vzz_axis": "along c (towards a neighbouring Rh)", "isotope": "197Au", "quadrupole_coupling_size_MHz": 257, "highest_NQR_line_MHz": 128}}}, "ground_state": {"method": "r²SCAN", "program": "dft", "energy_above_hull_meV_per_atom": 53, "magnetic_order": "none"}, "notes_on_the_results": {"notes": ["By Löwdin's projections in the DFT code, Au's d orbitals hold 9.62 electrons, and dxy + dx²−y² − (dxz + dyz)/2 − dz² is +0.02, with z along the axis of Vzz. These counts move charge from anions to cations, so they compare only between sites with like neighbours, and to about 0.03 electron. A positive imbalance makes Vzz more positive, but uneven p orbitals, which aren't counted, often outweigh it.", "The gradient at Au is less sure than the known error says. Those of linear gold(I) were 11 to 38% too small, and those of square-planar gold(III) up to 1.9 mm/s off, most of all where the measured one is near zero.", "At Hf and Rh, a coarser mesh of k-points may change the gradient by up to a quarter, or by 0.04 × 10²¹ V/m² where it is small."]}, "run_times": {"this_property": ["r²SCAN single point with electric field gradients (6 atoms, 3,888 k-points): 53 s on 4 vCPUs (Intel Xeon).", "r²SCAN single point with electric field gradients on a coarser k-mesh as a check (6 atoms, 1,690 k-points): 44 s on 4 vCPUs (Intel Xeon).", "r²SCAN single point (6 atoms, 784 k-points): 12 s on 4 vCPUs (AMD EPYC).", "Together these used 7.3 vCPU-minutes."]}}